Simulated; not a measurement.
{"formula": "YScCS", "space_group": "R3m", "property": "orbital make-up of the electronic states", "method": {"name": "r²SCAN, with Löwdin's projections of the states", "program": "our DFT code", "known_error": "In our tests on 61 crystals, our DFT code and VASP agreed within 0.05 eV on a centre and 1 point on a share nine times in ten, but another choice of orbitals often changes a share by 10 to 60% of itself, and typically moves a centre by 0.1 eV, or by 0.3 for an early metal's d and 0.7 for a metal's p."}, "notes": ["Our DFT code projects the states on free atoms' orbitals, made orthogonal by Löwdin's method, and our own script averages over energy, so counts and shares are approximate.", "A shell's centre is the mean energy of the middle 80% of its filled states, over all its element's atoms, and its marks are the means around their 10% and 90% points. Its count includes its share of the bonds, so a formally empty shell has one too.", "Energies are from the Fermi level, and states are counted down to −17 eV. A shell may have gaps between its marks, so its centre is a mean and needn't be a level. Weight in a distant band can pull a mark far out, and the centre too.", "Densities of states are of both spins, and are converged to about 5%, except beside narrow peaks and in dips. Those at the Fermi level are averaged over about 0.1 eV, so beside a steep edge they take in its tail.", "The rest of the states lies in shells that aren't named, such as most elements' outer s, or in no orbital, as between the atoms. Most metals' empty p shells aren't projected on, so their neighbours' counts and shares take in part of that weight.", "The d shells of Y and Sc are wide enough to take in part of the neighbours' states, so their weight in the filled states and at the Fermi level can be too high."], "caution": "The crystal's structure or ground state is in some doubt; see the notes after the results.", "values": {"filled_shells": {"Y 4d": {"electrons_per_atom": 1.9, "centre_eV": null, "lower_mark_eV": null, "upper_mark_eV": -0.8}, "Sc 3d": {"electrons_per_atom": 1.6, "centre_eV": null, "lower_mark_eV": null, "upper_mark_eV": -0.8}, "C 2p": {"electrons_per_atom": 3.5, "centre_eV": -1.24, "lower_mark_eV": -2.4, "upper_mark_eV": -0.7}, "S 3p": {"electrons_per_atom": 4.8, "centre_eV": -3.74, "lower_mark_eV": -4.9, "upper_mark_eV": -2.1}}, "states_at_the_fermi_level_per_eV_per_atom": 0.011, "mean_states_per_eV_per_atom_in_ranges_from_the_fermi_level": {"−1.5 to 0 eV": 0.69, "−0.3 to 0 eV": 0.029, "0 to 0.3 eV": 0.022, "0 to 1.5 eV": 0.14}, "shares_at_the_fermi_level_percent": {"C 2p": 34, "Sc 3d": 24, "Y 4d": 20, "S 3p": 19, "the rest": 3}, "states_at_the_fermi_level_per_eV_per_atom_of_its_element": {"Y 4d": 0.009, "Sc 3d": 0.011, "C 2p": 0.015, "S 3p": 0.008}}, "structure": {"cell": {"a": 3.591, "c": 18.405}, "sites": [["Y", "3a", 0, 0, 0], ["Sc", "3a", 0, 0, 0.4729], ["C", "3a", 0, 0, 0.7399], ["S", "3a", 0, 0, 0.2306]], "relaxed_in": "r²SCAN", "starting_structure": "a calculated one from the Alexandria database"}, "ground_state": {"method": "r²SCAN", "program": "our DFT code", "energy_above_hull_meV_per_atom": 33, "magnetic_order": "none"}, "notes_on_the_results": {"notes": ["Part of Y 4d lies far down, among the s bands, which pull its lower mark down to −10.0 eV, and can pull its centre too, which comes out at −3.06 eV, so neither is given as a value.", "Part of Sc 3d lies far down, among the s bands, which pull its lower mark down to −8.0 eV, and can pull its centre too, which comes out at −2.41 eV, so neither is given as a value.", "Within 1.5 eV of the Fermi level the density of states, per eV and atom and averaged over about 0.1 eV, is highest (1.82) at −0.90 eV. It stays above half of that from −1.23 to −0.73 eV. Within 1.5 eV of the Fermi level it is lowest (0.008) at +0.05 eV.", "The remaining notes are on the crystal's structure and ground state.", "The ground state's bands, in r²SCAN, touch or overlap only slightly, and that functional can close a real gap."]}, "run_times": {"this_property": ["Our DFT code, r²SCAN single point with density of states (4 atoms, 12×12×12 k-mesh, 21×21×21 k-mesh for the density of states): 16 s on 16 vCPUs (AMD EPYC)."]}}